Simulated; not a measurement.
{"formula": "Mg4Zn2In", "space_group": "R-3m", "property": "optical response and colour of a metal", "method": {"name": "r²SCAN", "program": "dft", "known_error": "In our tests on 21 metals, its reflectance near 633 nm missed the measured one by 4 percentage points in the median, but by 19 to 28 in copper, TiN and AuAl₂, and in an earlier test by 38 in VN."}, "notes": ["The spectrum is that of independent particles, without local fields or spin–orbit coupling. The free electrons' damping isn't calculated, but taken as 0.1 eV. The transitions between bands are smeared by 0.1 eV, and their lifetimes, which would smooth peaks and dips, are left out.", "A reflectance is a flat surface's at normal incidence, and the colour is that of its mirror reflection in daylight. They and ε are means over polarisations. The film is free-standing and has that mean ε, and the sunlight is AM1.5G. The sphere is far smaller than the wavelength, and a value for a range is a mean over photon energy. The dip is the lowest clear local minimum from 390 to 750 nm, and its place is only rough.", "The lowest plasmon is taken as the first energy at which ε₁ rises through zero with an ε₂ under 2, or under 5 if that zero is sharp. The strongest peak of energy loss can lie far higher. Over 8 eV ε₁ often grazes zero, so the plasmon can be many eV wide, and another zero could have counted. Its energy hasn't been tested against measurement."], "values": {"unscreened_plasma_energy_of_free_electrons_eV": 6.67, "polarisation_of_plasmon_and_onset": "none, as they are those of the mean ε", "lowest_plasmon_eV": 11.26, "interband_onset_eV": null, "reflectance_percent": {"450 nm": 78, "550 nm": 83, "633 nm": 81, "650 nm": 81}, "permittivity_at_633_nm": {"ε1": -31, "ε2": 25}, "dip_in_reflectance": {"wavelength_nm": 460, "reflectance_percent": 78}, "interband_ε2": {"0.5 eV": 105, "0.75 eV": 71, "1 eV": 47, "1.25 eV": 44, "1.5 eV": 43, "2 eV": 22, "3 eV": 8.0, "5 eV": 1.3}, "plasmonic_quality_−ε1/ε2_at_633_nm": 1.2, "colour_CIELAB": {"L*": 93, "a*": -1, "b*": 2, "C*": 3}, "sunlight_absorbed_by_an_opaque_piece_percent": 19, "daylight_through_a_10_nm_film_percent": 17, "width_of_hyperbolic_range_eV": 0.0, "absorption_of_a_small_sphere_in_water_um2_per_um3": {"400 to 700 nm": 7.9, "700 to 1350 nm": 2.3}, "mean_interband_ε2_from_800_to_2500_nm": 56}, "structure": {"cell": {"a": 4.683, "c": 22.891}, "sites": [["Mg", "6c", 0, 0, 0.1312], ["Mg", "6c", 0, 0, 0.3879], ["Zn", "6c", 0, 0, 0.2507], ["In", "3a", 0, 0, 0]], "relaxed_in": "r²SCAN", "starting_structure": "a calculated one from the Alexandria database"}, "ground_state": {"method": "r²SCAN", "program": "dft", "energy_above_hull_meV_per_atom": 117, "magnetic_order": "none"}, "notes_on_the_results": {"notes": ["With the transitions between bands, the lowest plasmon lies at 11.26 eV, where the mean ε₁ rises through zero and ε₂, with the free electrons' part, is 0.20.", "The mean ε₂ of the transitions between bands is already over 1 at 0.3 eV, the lowest energy that is looked at, so no onset is given. A clear window, in which it stays under 1 just above the plasmon, is looked for only where the plasmon lies under 5 eV.", "The absorption of a small sphere of it in water has no strong, clear peak between 0.5 and 5 eV, but rises to 148 μm² per μm³ by 5 eV. The sphere's plasmon needs ε₁ near −3.5 and a small ε₂."]}, "run_times": {"this_property": ["r²SCAN single point with independent-particle optics (7 atoms, 500 k-points, 82 bands, k·p interpolation between the k-points): 65 s on 4 vCPUs (Intel Xeon)."]}}